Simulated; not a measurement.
{"formula": "Nb2NiSe4S2", "space_group": "C2/m", "property": "band gap", "method": {"name": "HSE06, without phonons or spin–orbit coupling", "program": "dft", "known_error": "In our tests HSE06 closed several narrow gaps, of up to 0.3 eV, and an optical one of 0.75 eV. A zero can also be false where the real crystal has a lower symmetry."}, "notes": ["The calculation keeps the crystal's symmetry, so it could miss a gap that needs orbitals or charges to order, or atoms to pair."], "structure": {"cell": {"a": 12.527, "b": 3.368, "c": 10.256, "beta": 118.89}, "sites": [["Ni", "2a", 0, 0, 0], ["Nb", "4i", 0.3165, 0, 0.7052], ["Se", "4i", 0.0037, 0, 0.228], ["Se", "4i", 0.2103, 0, 0.1197], ["S", "4i", 0.3345, 0, 0.4626]], "relaxed_in": "r²SCAN+rVV10", "starting_structure": "a calculated one from the Open Quantum Materials Database"}, "values": {"band_gap_eV": 0.0}, "ground_state": {"method": "r²SCAN+rVV10", "program": "dft", "energy_above_hull_meV_per_atom": 40, "band_gap_eV": 0.0, "magnetic_order": "none"}, "notes_on_the_results": {"notes": ["The valence and conduction bands overlap, by at least 0.38 eV."]}, "run_times": {"this_property": ["HSE06 single point with band energies (9 atoms, 108 k-points, bands at 11 k-points): 31 s on 16 vCPUs (AMD EPYC).", "HSE06 single point (9 atoms, 108 k-points): 43 s on 16 vCPUs (Intel Xeon).", "Together these used 20 vCPU-minutes."]}}